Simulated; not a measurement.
{"film": "amorphous Nb₂O₅", "gas": "HCl", "bond": "Nb–O", "reaction": "Nb–O + HCl → Nb–Cl + H–O", "method": "Plane-wave PAW DFT in VASP 6.6.1, at Γ, in fixed periodic cells with one molecule and no spin. The learned potential PET-MAD, with D3(BJ), proposed paths from each bond's roomiest sides, chose the bonds that DFT repeats, and chose the optimiser's steps. r²SCAN+rVV10 converged every minimum and saddle on its own forces at 400 eV, and relaxed down both sides of each saddle. Vibrations, and the energies that an outcome or a doubt quotes, are also at those settings. The other energies are single points at those structures, at 600 eV and with harder PAW datasets for most non-metals, in r²SCAN+rVV10, r²SCAN, rev-vdW-DF2 and PBE0-D3(BJ), of which the last three may prefer other structures. The top and the products were also tried as a triplet and with opposed spins, in r²SCAN+rVV10.", "cells": "The film is modelled by 6 periodic cells, with no surface, which were chosen from 8 for a low energy and a wide gap. First the learned potential PET-MAD-S 1.6 quenched them from the melt at a median of about 60 K/ps, with springs to keep hot anions from pairing. r²SCAN, in an earlier build of our DFT code, then aged each by keeping whichever of over 100 local disturbances lowered it, and r²SCAN+rVV10 relaxed it to zero stress. This record uses 3 of them, with their atoms relaxed again in VASP.", "atoms_in_a_cell": {"Nb": 30, "O": 75}, "check_against_measurements": "These reactions missed our check against the literature, which is thin, and covers only H₂O and H₂ at Si–O, Ge–O, Si–Si and Si–N. With zero-point energies, r²SCAN+rVV10's lowest energies of reaction were 0.5 to 1.6 eV under four measured enthalpies, in silica, a sodium silicate and amorphous silicon, with one sign right. That mean error of 1.1 eV, or 530% of their size, misses both our first mark of 35% and the looser 0.3 eV that replaced it. Looking afterwards, we found each measured value between our lowest and typical ones, so these quickly made cells' most strained bonds are probably weaker than those that such measurements see. Only two of three measured orders were right, as H₂ came out harder to free from silicon than from its nitride. Two barriers met their mark of 25% on average, which says little: H₂'s release from silicon was 36% too high, and SiO₂'s typical barrier for H₂O matched a value that a model only extrapolates from the growth of cracks.", "known_errors": "In 14 such reactions of small molecules, all four functionals put the top too low against CCSD(T), by 0.16 to 0.23 eV on average (12 to 18%). So their agreement doesn't bound the error, and a rate may be 10³ to 10⁴ times too high at 25 °C, though tunnelling would raise the true one. Their energies of reaction were 0.03 to 0.05 eV off (4 to 8%). At 26 bonds in films, none of them a sulphide or selenide, our second DFT code agreed in r²SCAN+rVV10 to about 0.01 eV (1 to 2%). So did a 2×2×2 mesh, but for In₂O₃ and silicon's Si–Si, where it was 0.05 to 0.08 eV higher (3 to 13%). The search can miss the molecule's lowest pose near a bond, which leaves a barrier too low. The rest is by the learned potential. In a cell twice as wide, tops moved by 0.05 eV on average (3%) and products by 0.08 eV (13%), mostly down. The choice of random bonds leaves a typical value unsure by about 0.2 eV (11% of a top, and 27% of an energy of reaction), and a lowest value depends on these cells' few most strained bonds. The search is less sure in a film with a metal. In three of six such cases, twice the effort found a top or products 0.3 to 0.4 eV lower (about half the lowest values' mean size). It moved medians by up to 0.4 eV (45% of their mean size) for H₂O, and by up to 1.9 eV (160%) for HBr in Al₂O₃, so a large molecule's typical values in a dense film mean little.", "definitions": "The molecule H–Y splits across one of the film's bonds M–X, to give M–Y and X–H. Here M is Nb, X is O, and Y is the molecule's Cl. At a metal, Y usually ends among several cations, of which M is only one and needn't be the nearest, so a film's different bonds can give much the same products. Energies over the free gas include the strain of making room in a cell of fixed volume, which a surface would spare, and which can outweigh the bonds' own energies in a dense film or for a large molecule. The molecule reacts alone, inside the film. A second molecule, a surface, a charge or a radical can lower the barrier greatly. Other reactions, as where H goes to an atom that isn't bonded to M, weren't searched, and may be easier or end lower. These products too may lie lower once they have moved further apart. The top is the path's highest saddle, and the barrier counts from the lowest minimum found before it, which is usually the intact molecule near the bond or bound to M. Its way through the film to that minimum isn't included, and may be the slower step. The potential also proposed other forms of the molecule and of the products near the path's two ends, and the ways between those and the path weren't followed. The energy of reaction is that of the products' lowest form found. Where the film relaxed lower once the gas was taken away, energies count from that. Rates are for one bond, by harmonic transition-state theory, with no tunnelling or back reaction. Only the molecule, M, X and X's own H vibrate, none more softly than 60 cm⁻¹. A prefactor goes with the barrier as given, and so holds the zero-point term. The rate at 1 bar is the rate once there times the chance that a molecule is there, in equilibrium with an ideal gas, and free energies have each gas at 1 bar. The film needn't last at these temperatures.", "search": "The cells have 515 such bonds. The potential searched 24 at random, and 24 more whose tops or products were their cell's lowest in a quicker look at the rest. At the random ones it found the molecule splitting at another bond first at 8, a saddle at 6, products that didn't last at 5, the molecule falling apart once it was put there at 4 and no path at 1. Those counts aren't DFT's.", "summary_eV": {"the lowest top over the free gas": {"note": "Of the 5 bonds studied, the molecule falls apart with no barrier once it's put there at 4 and splits at another bond first at 1. The lowest start with no barrier lies about 0.2 eV under the free gas, in r²SCAN+rVV10. By the potential, the molecule splits at another bond first at 8 of 24 random bonds, so it may have easier ways to react."}, "the barrier at the bond with the lowest top": {"note": "Of the 5 bonds studied, the molecule falls apart with no barrier once it's put there at 4 and splits at another bond first at 1. By the potential, the molecule splits at another bond first at 8 of 24 random bonds, so it may have easier ways to react."}, "the lowest energy of reaction": {"r²SCAN+rVV10": -1.2, "r²SCAN": -0.85, "rev-vdW-DF2": -1.06, "PBE0-D3(BJ)": -1.06, "note": "M and X stay bonded."}, "a typical top over the free gas": {"note": "Of the 2 typical bonds studied, the molecule falls apart with no barrier once it's put there at 2."}, "a typical barrier": {"note": "None is given at a metal, where it would mostly measure dragging a bound molecule from another cation to a crowded bond."}, "a typical energy of reaction": {"r²SCAN+rVV10": 0.08, "r²SCAN": 0.48, "rev-vdW-DF2": 0.18, "PBE0-D3(BJ)": 0.24, "note": "It's over 2 bonds. The potential found a path of this reaction's own at only 10 of 24 random bonds. M and X stay bonded at 2 of them. A doubt at one of them: With the gas taken from the path's start, the film relaxes to a form 0.27 eV over its first, so energies over the bare film may be too high by as much."}}, "methods_agree_on": {"the sign of the lowest energy of reaction": true, "the sign of a typical energy of reaction": true, "the order of their energies of reaction": true}, "bonds": [{"cell": 1, "atoms_M_and_X": [29, 105], "chosen_for": "being typical", "outcome": "Once put beside the bond, the molecule falls apart with no barrier. It was let go from a structure that the potential had relaxed with the molecule held together, which is no minimum, and which r²SCAN+rVV10 at 400 eV puts about 0.7 eV over the free gas. The products' lowest form is 0.10 eV under the path's own end. M and X stay bonded in the products.", "over_the_free_gas_and_the_bare_film_eV": {"products": {"r²SCAN+rVV10": -0.03, "r²SCAN": 0.38, "rev-vdW-DF2": 0.08, "PBE0-D3(BJ)": 0.07}}, "r²SCAN+rVV10": {"zero-point_energies_to_add_eV": {"products": 0.16}, "bare_film": {"M's_neighbours_Å": "O 1.87, O 1.94, O 1.95, O 2.04, O 2.12, O 2.22, O 2.56", "X's_neighbours_Å": "Nb 1.89, Nb 1.94", "angles_at_X_from_M_degrees": [166], "distances_Å": {"M–X": 1.94}, "Bader_charges": {"M": 2.83, "X": -1.12}, "gap_at_Γ_eV": {"r²SCAN+rVV10": 3.07, "PBE0-D3(BJ)": 4.86}}, "products": {"distances_Å": {"M–X": 2.15, "M–Y": 2.63, "Y–H": 3.22, "X–H": 1.0}, "Bader_charges": {"M": 2.8, "X": -1.25, "Y": -0.57, "H": 0.65}, "Y's_neighbours_Å": "Nb 2.63, Nb 2.67", "other_bonds_changed": {"made": {"Nb–Cl(Y)": 1}}, "gap_at_Γ_eV": {"r²SCAN+rVV10": 2.55, "PBE0-D3(BJ)": 4.24}}, "atoms_about_M_in_the_products_Å": "Nb(M) 0.00 0.00 0.00; O -0.41 -1.72 -0.71; O -1.90 -0.07 0.24; O 0.16 1.23 1.69; O 0.34 0.28 -2.08; O(X) 1.82 -1.09 0.31; O -0.75 2.03 -0.45; O -0.09 -1.11 2.19; H(H) 1.87 -1.54 -0.58; Cl(Y) 1.96 1.68 -0.50; Nb -0.01 2.37 -2.16; O 2.18 -2.05 -2.05; Nb 1.19 -1.15 -3.28; Nb 3.49 -1.77 1.26; O 3.78 -0.01 1.82; O 2.65 -2.37 2.86; O 2.73 -3.69 0.16; O 4.43 -1.96 -0.36; O 3.15 4.08 -1.11; Nb 3.86 -3.31 -1.64", "rates": {"25 °C": {"free_energy_of_reaction_eV": 0.58}, "400 °C": {"free_energy_of_reaction_eV": 1.19}, "900 °C": {"free_energy_of_reaction_eV": 1.98}}}}, {"cell": 2, "atoms_M_and_X": [16, 91], "chosen_for": "low products", "outcome": "By the potential, the molecule splits at another bond first, so only these products are given, as DFT relaxed them from the potential's. M and X stay bonded in the products.", "over_the_free_gas_and_the_bare_film_eV": {"products": {"r²SCAN+rVV10": -1.02, "r²SCAN": -0.63, "rev-vdW-DF2": -0.79, "PBE0-D3(BJ)": -0.96}}, "r²SCAN+rVV10": {"zero-point_energies_to_add_eV": {"products": 0.16}, "bare_film": {"M's_neighbours_Å": "O 1.84, O 1.87, O 1.93, O 1.94, O 2.11", "X's_neighbours_Å": "Nb 1.87, Nb 2.04", "angles_at_X_from_M_degrees": [111], "distances_Å": {"M–X": 1.87}, "Bader_charges": {"M": 2.81, "X": -1.1}, "gap_at_Γ_eV": {"r²SCAN+rVV10": 3.1, "PBE0-D3(BJ)": 4.87}}, "products": {"distances_Å": {"M–X": 2.06, "M–Y": 2.48, "Y–H": 4.02, "X–H": 0.98}, "Bader_charges": {"M": 2.82, "X": -1.27, "Y": -0.57, "H": 0.66}, "Y's_neighbours_Å": "Nb 2.48, Nb 2.64", "other_bonds_changed": {"made": {"Nb–O": 1, "Nb–Cl(Y)": 1, "Nb(M)–O": 1}, "parted": {"Nb–O": 1, "Nb(M)–O": 1}}, "gap_at_Γ_eV": {"r²SCAN+rVV10": 2.93, "PBE0-D3(BJ)": 4.67}}, "atoms_about_M_in_the_products_Å": "Nb(M) 0.00 0.00 0.00; O 0.01 0.31 1.88; O 0.39 1.89 -0.10; O -1.94 -0.17 -0.06; O 1.93 -0.43 -0.22; O(X) 0.19 0.00 -2.05; Cl(Y) -0.17 -2.47 -0.24; H(H) -0.02 0.86 -2.49; Nb 2.42 -0.22 -2.17; O 2.14 1.62 -2.09; O 0.23 -2.62 2.52; O 2.73 -2.89 -0.08; Nb 1.62 -3.38 1.49; O 1.87 -1.57 -3.35; O -0.25 2.53 -3.29; O 0.42 0.31 -4.73; O 0.63 -4.97 1.01; O -0.15 -4.99 -1.69; Nb 0.11 2.14 -5.13", "rates": {"25 °C": {"free_energy_of_reaction_eV": -0.42}, "400 °C": {"free_energy_of_reaction_eV": 0.18}, "900 °C": {"free_energy_of_reaction_eV": 0.94}}}}, {"cell": 2, "atoms_M_and_X": [28, 48], "chosen_for": "being typical", "outcome": "Once put beside the bond, the molecule falls apart with no barrier. It was let go from a structure that the potential had relaxed with the molecule held together, which is no minimum, and which r²SCAN+rVV10 at 400 eV puts about 1.7 eV over the free gas. The products' lowest form is 0.35 eV under the path's own end. M and X stay bonded in the products.", "over_the_free_gas_and_the_bare_film_eV": {"products": {"r²SCAN+rVV10": 0.19, "r²SCAN": 0.59, "rev-vdW-DF2": 0.28, "PBE0-D3(BJ)": 0.41}}, "r²SCAN+rVV10": {"zero-point_energies_to_add_eV": {"products": 0.17}, "bare_film": {"M's_neighbours_Å": "O 1.84, O 1.90, O 1.98, O 1.99, O 2.15, O 2.19", "X's_neighbours_Å": "Nb 1.90, Nb 2.15, Nb 2.27", "angles_at_X_from_M_degrees": [106, 131], "distances_Å": {"M–X": 1.9}, "Bader_charges": {"M": 2.82, "X": -1.2}, "gap_at_Γ_eV": {"r²SCAN+rVV10": 3.1, "PBE0-D3(BJ)": 4.87}}, "products": {"distances_Å": {"M–X": 2.21, "M–Y": 2.48, "Y–H": 2.94, "X–H": 0.98}, "Bader_charges": {"M": 2.73, "X": -1.3, "Y": -0.61, "H": 0.64}, "Y's_neighbours_Å": "Nb 2.48, Nb 2.74", "other_bonds_changed": {"made": {"Nb–O": 10, "Nb–Cl(Y)": 1}, "parted": {"Nb–O": 6, "Nb(M)–O": 1}}, "gap_at_Γ_eV": {"r²SCAN+rVV10": 3.15, "PBE0-D3(BJ)": 4.94}}, "atoms_about_M_in_the_products_Å": "Nb(M) 0.00 0.00 0.00; O -0.33 -1.44 0.97; O 1.82 -0.24 -0.42; O -0.12 1.27 1.43; O(X) -0.54 -1.24 -1.75; O 0.63 2.22 -0.75; Cl(Y) -2.00 1.27 -0.72; H(H) -1.49 -1.46 -1.66; O 0.81 0.77 -3.00; Nb -0.51 3.21 0.52; O 0.02 -3.64 -0.54; Nb -0.39 -0.49 -3.94; O -2.24 -0.29 -3.46; Nb 0.34 -3.39 -2.39; O 1.10 -1.81 -3.63; O -2.54 3.29 1.36; O -4.16 -0.38 -1.48; O -1.44 -3.50 -3.02", "rates": {"25 °C": {"free_energy_of_reaction_eV": 0.8}, "400 °C": {"free_energy_of_reaction_eV": 1.4}, "900 °C": {"free_energy_of_reaction_eV": 2.17}}}, "doubts": ["Some of these results are doubtful; see the notes after them."], "notes_on_the_results": {"doubts": ["With the gas taken from the path's start, the film relaxes to a form 0.27 eV over its first, so energies over the bare film may be too high by as much."]}}, {"cell": 3, "atoms_M_and_X": [14, 104], "chosen_for": "a low top", "outcome": "Once put beside the bond, the molecule falls apart with no barrier. It was let go from a structure that the potential had relaxed with the molecule held together, which is no minimum, and which r²SCAN+rVV10 at 400 eV puts about 0.1 eV under the free gas. M and X stay bonded in the products.", "over_the_free_gas_and_the_bare_film_eV": {"products": {"r²SCAN+rVV10": -1.2, "r²SCAN": -0.85, "rev-vdW-DF2": -1.06, "PBE0-D3(BJ)": -1.06}}, "r²SCAN+rVV10": {"zero-point_energies_to_add_eV": {"products": 0.15}, "bare_film": {"M's_neighbours_Å": "O 1.80, O 1.87, O 1.92, O 1.92, O 2.09", "X's_neighbours_Å": "Nb 1.83, Nb 2.09", "angles_at_X_from_M_degrees": [127], "distances_Å": {"M–X": 2.09}, "Bader_charges": {"M": 2.84, "X": -1.09}, "gap_at_Γ_eV": {"r²SCAN+rVV10": 3.3, "PBE0-D3(BJ)": 5.09}}, "products": {"distances_Å": {"M–X": 2.32, "M–Y": 2.6, "Y–H": 2.46, "X–H": 0.97}, "Bader_charges": {"M": 2.81, "X": -1.25, "Y": -0.66, "H": 0.64}, "Y's_neighbours_Å": "Nb 2.60, Nb 2.77", "other_bonds_changed": {"made": {"Nb–Cl(Y)": 1, "Nb–O": 1}}, "gap_at_Γ_eV": {"r²SCAN+rVV10": 3.13, "PBE0-D3(BJ)": 4.84}}, "atoms_about_M_in_the_products_Å": "Nb(M) 0.00 0.00 0.00; O -1.47 -0.09 1.05; O 0.65 1.63 0.64; O -0.79 0.74 -1.61; O 1.16 -1.12 1.11; O(X) -0.89 -2.08 -0.52; Cl(Y) 1.45 -0.93 -1.95; H(H) -0.23 -2.52 -1.09; Nb -0.65 0.17 -3.39; O 3.24 1.06 -0.78; Nb -2.80 -2.15 -1.22; O -1.53 -1.73 -2.96; O -3.30 -2.06 0.60; O 0.79 -3.18 -3.74; O -0.45 -4.93 -1.60", "rates": {"25 °C": {"free_energy_of_reaction_eV": -0.62}, "400 °C": {"free_energy_of_reaction_eV": -0.04}, "900 °C": {"free_energy_of_reaction_eV": 0.7}}}}, {"cell": 3, "atoms_M_and_X": [24, 67], "chosen_for": "being typical", "no_result": "r²SCAN+rVV10 gave no result here. The molecule split at another bond first."}, {"cell": 3, "atoms_M_and_X": [24, 94], "chosen_for": "a low top", "outcome": "Once put beside the bond, the molecule falls apart with no barrier. It was let go from a structure that the potential had relaxed with the molecule held together, which is no minimum, and which r²SCAN+rVV10 at 400 eV puts about 0.2 eV under the free gas. M and X stay bonded in the products.", "over_the_free_gas_and_the_bare_film_eV": {"products": {"r²SCAN+rVV10": -0.76, "r²SCAN": -0.4, "rev-vdW-DF2": -0.59, "PBE0-D3(BJ)": -0.63}}, "r²SCAN+rVV10": {"zero-point_energies_to_add_eV": {"products": 0.15}, "bare_film": {"M's_neighbours_Å": "O 1.79, O 1.93, O 1.97, O 2.00, O 2.07, O 2.34", "X's_neighbours_Å": "Nb 1.79, Nb 2.11", "angles_at_X_from_M_degrees": [144], "distances_Å": {"M–X": 1.79}, "Bader_charges": {"M": 2.87, "X": -1.08}, "gap_at_Γ_eV": {"r²SCAN+rVV10": 3.3, "PBE0-D3(BJ)": 5.09}}, "products": {"distances_Å": {"M–X": 2.06, "M–Y": 2.67, "Y–H": 3.28, "X–H": 0.98}, "Bader_charges": {"M": 2.86, "X": -1.26, "Y": -0.63, "H": 0.64}, "Y's_neighbours_Å": "Nb 2.58, Nb 2.67", "other_bonds_changed": {"made": {"Nb–Cl(Y)": 1, "Nb–O": 1}}, "gap_at_Γ_eV": {"r²SCAN+rVV10": 3.19, "PBE0-D3(BJ)": 4.98}}, "atoms_about_M_in_the_products_Å": "Nb(M) 0.00 0.00 0.00; O 0.22 -0.99 -1.56; O 1.20 1.42 -0.78; O -0.02 1.02 1.76; O(X) 0.08 -1.55 1.35; O -2.07 -0.45 0.05; O -1.16 1.48 -1.00; H(H) -0.03 -1.23 2.26; Cl(Y) 2.55 -0.71 0.31; O -0.52 -3.42 -0.29; Nb 3.09 1.15 -1.40; Nb 0.67 -3.68 1.05; O -0.96 -0.39 3.92; O -0.39 -3.84 2.62", "rates": {"25 °C": {"free_energy_of_reaction_eV": -0.18}, "400 °C": {"free_energy_of_reaction_eV": 0.4}, "900 °C": {"free_energy_of_reaction_eV": 1.15}}}}], "run_times": ["r²SCAN+rVV10 relaxation of the film alone, in VASP, 3 runs (105 atoms): 1,381 to 1,860 s each on 16 vCPUs (AMD EPYC).", "a search for the reaction's paths with the learned potential PET-MAD and D3(BJ), 3 runs (107 atoms): 6,593 to 14,617 s each on 8 vCPUs (AMD EPYC).", "r²SCAN+rVV10 search for the saddle and its two sides, in VASP, with the learned potential PET-MAD choosing the steps, 5 runs (107 atoms): 1,386 to 8,022 s each on 16 vCPUs (AMD EPYC, Intel Xeon).", "r²SCAN+rVV10 relaxation of the products, in VASP, with the learned potential PET-MAD choosing the steps, 6 runs (107 atoms): 504 to 1,761 s each on 16 vCPUs (AMD EPYC, Intel Xeon).", "single points in r²SCAN+rVV10, then rev-vdW-DF2, then r²SCAN, then PBE0-D3(BJ), in VASP, 9 runs (2 to 107 atoms): 176 to 11,547 s each on 16 vCPUs (AMD EPYC, Intel Xeon).", "r²SCAN+rVV10 vibrations of the reacting atoms, by finite differences, in VASP, 10 runs (105 to 107 atoms): 1,112 to 2,862 s each on 16 vCPUs (AMD EPYC, Intel Xeon).", "r²SCAN+rVV10 single points with no spin, opposed spins and as a triplet, in VASP, 5 runs (107 atoms): 1,647 to 6,478 s each on 16 vCPUs (AMD EPYC, Intel Xeon).", "r²SCAN+rVV10 relaxation of the film once the gas is taken out, in VASP, with the learned potential PET-MAD choosing the steps, 5 runs (105 atoms): 895 to 3,223 s each on 16 vCPUs (AMD EPYC, Intel Xeon).", "r²SCAN+rVV10 relaxation and vibrations of the free gas, in VASP (2 atoms): 303 s on 16 vCPUs (Intel Xeon)."]}